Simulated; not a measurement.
{"what": "The least recoil energy that knocks N off a surface, as in sputtering and in the ion step of plasma atomic layer etching", "surface": "GaN(0001), with H on three in four of the top Ga atoms", "kick": "It's given to the N atom, along the outward normal.", "series": "Other records change the material, its ending, the modifier, its coverage, the kicked atoms or the angle.", "method": "Born–Oppenheimer molecular dynamics in plane-wave PAW DFT, with r²SCAN in VASP, a cutoff of 400 eV and no dipole correction. It has Γ alone, Gaussian smearing of 0.08 eV, whose free energy it follows, and the PAW files Ga_d, H and N.", "search": "The kicked atoms are given one common velocity, and the rest start still, at 0 K. Velocity Verlet moves them on VASP's forces, with no thermostat and a time step that keeps each move under about 0.1 Å. As bonds stretch, the electrons are solved again from spin-polarised starts, and a lower state is taken. A trial near the threshold then goes back to about where that state became the lower. The energy that it still gains is added to the outward motion of the kicked atoms and their ligands. A trial ends once the leading atom has turned back, or has come clear, with whatever it carries, by 2.5 Å more than the covalent radii's sum and at least 4 Å, or by 0.8 Å less once it's over the whole slab and pulled by under 0.2 eV/Å. One that does neither in 1.6 ps or 700 steps, or that nears the slab's next image, counts as not leaving. One that is clear counts as leaving if it has energy to spare. That is its kinetic energy along the normal, less the binding that remains and the numerical drift of the total energy, of which a hot molecule, or one with atoms that weren't kicked, is charged only its rise's share. The binding comes from the slab and the fragment calculated apart, each neutral and as it stands. Kicks are tried until one that takes it off and one that doesn't lie within 6%. That assumes that a stronger kick never does less, which can fail where the atom runs into others or can take them with it. Where that seemed likely, a weaker kick was tried too.", "limits": "This is one site and one direction, and counts only the first flight. What leaves is taken to be neutral, and the electrons stay in their lowest state that was found. Their total spin is free to change, which a real flight may be too quick for, and would then cost more. There are no vibrations, which would spread the threshold, and no spin–orbit coupling, which would lower it for a heavy open-shell atom. It isn't the ion energy at which sputtering begins, since an ion passes on only part of its energy, and that has to be turned outwards.", "check_against_measurements": "Three thresholds in r²SCAN were checked against electron-beam damage. A threshold's largest part is the energy to free an atom, which was checked by 24 elements' cohesive energies, without zero-point or spin–orbit terms. In r²SCAN those are a mean of 0.36 eV (6%) off, and the differences between elements 0.51 eV (25%), of which 94% have the right sign. The three thresholds meet the marks that were set beforehand, and those differences miss theirs, of 20%. Neither check has a surface of this sort, so it's unchecked.", "slab": "Ga₄₈H₁₈N₄₈, over 105 Å². The slab was cut from the bulk crystal, with 4 bilayers, and H on three in four of the back's N atoms, which fills its bands. The lowest 2 bilayers and those H are held. The slab is undoped, so the field of the crystal's spontaneous polarisation isn't screened by carriers. Its lattice is r²SCAN+rVV10's, from our DFT code. Its free atoms were relaxed in r²SCAN in VASP, to a largest force of 0.03 eV/Å.", "threshold_in_r²SCAN": {"eV": 11.6, "between_eV": [11.31, 11.93], "found": "as the middle of those two kicks, to within 2.7%", "the_N_leaves_just_above_it_as": "N", "ratio_to_the_frozen_removal_energy": 1.4}, "the_kicked_atoms": {"about": "In r²SCAN, before the kick. Bonds are judged by distance, up to 1.25 times the covalent radii's sum, but none is counted between a compound's cations, and only one for an H on a non-metal. Bader's charges scatter by about 0.1 e between like atoms.", "kicked_mass_Da": 14.0, "depth_of_the_N_under_the_highest_atom_Å": 2.31, "bonds_to_the_rest_Å": {"N–Ga": [1.88, 1.97, 1.98, 1.98]}, "Bader_charges_e": {"the_kicked_N": -1.58, "mean_of_the_atoms_that_hold_it": {"Ga": 1.5}}, "the_slab's_gap_on_these_k_points_eV": 2.7}, "frozen_removal_energy": {"about": "The energy to take the kicked atoms far away with every atom frozen, theirs and the slab's, as single points on the r²SCAN structure. The slab and the free atoms are each neutral, and each the lowest that a few starting spins led to. The other methods start from r²SCAN's electronic states, and only rVV10 has long-range dispersion. Nothing relaxes, so it's more than a desorption energy.", "eV": {"r²SCAN": 8.31, "r²SCAN+rVV10": 8.42, "PBEsol": 8.7, "RPBE": 7.63, "HSE06": 8.37}, "the_methods": "agree that it costs energy", "spread_eV": 1.07, "spread_%_of_r²SCAN's": 12.9, "moments_in_r²SCAN_μB": {"free N": 3, "the slab that is left": 1.0}}, "trials_in_r²SCAN": [{"kick_eV": 11.31, "outcome": "the N turned back", "after_fs": 79, "steps_calculated": 89, "highest_rise_Å": 3.23, "gained_by_changes_of_spin_state_eV": 0.08, "drift_of_the_total_energy_%_of_the_kick": 1.1}, {"kick_eV": 11.93, "outcome": "N leaves", "after_fs": 87, "steps_calculated": 92, "highest_rise_Å": 4.51, "kinetic_energy_along_the_normal_eV": 0.36, "binding_that_remains_eV": 0.11, "spare_eV": 0.14, "gained_by_changes_of_spin_state_eV": 0.02, "drift_of_the_total_energy_%_of_the_kick": 0.9}], "the_slowest_flight_that_left": {"about": "In r²SCAN, after the kick of 11.93 eV. The rise, the kinetic energy and the pull are along the normal, for the centre of mass of the kicked atoms with any ligands that hung on them, less any that have broken away. Their moment is that within the PAW spheres, which hold only part of it.", "columns": ["fs", "rise_Å", "kinetic_energy_eV", "the_cell's_potential_energy_eV", "pull_back_eV_per_Å", "moment_μB"], "rows": [[4.29, 0.54, 10.58, 1.35, 3.77, 0.0], [8.95, 1.07, 8.5, 3.11, 4.15, 0.0], [13.29, 1.51, 6.38, 4.6, 5.6, 0.0], [20.12, 2.07, 3.73, 6.77, 3.3, 0.89], [27.63, 2.55, 2.26, 8.75, 2.77, 1.2], [37.94, 3.03, 1.22, 8.96, 0.91, 1.56], [50.73, 3.51, 0.85, 8.03, 0.71, 1.74], [67.12, 4.01, 0.54, 10.07, 0.5, 1.82], [87.45, 4.51, 0.36, 8.92, 0.18, 1.89]], "hardest_pull_eV_per_Å": 5.86, "at_a_rise_of_Å": 1.6, "as_N_comes_clear": {"angle_from_the_normal_deg": 49, "kinetic_energy_of_its_sideways_motion_eV": 0.47, "kinetic_energy_of_the_slab_eV": 2.29, "largest_move_of_an_atom_of_the_slab_Å": 0.64}}, "least_energy_of_a_particle_that_could_give_the_kick": {"about": "By the kinematics of one elastic head-on collision, from the r²SCAN threshold. They hold only for one direct hit from behind the atom, as by an electron that has crossed a thin foil, and aren't thresholds for a plasma's ions.", "an_ion_eV": {"He": 16.8, "Ne": 12.0, "Ar": 15.1, "Kr": 23.7, "Xe": 33.3}, "an_electron_keV": 69.5}, "tests_of_the_method": {"The frozen removal energy in r²SCAN on a shifted 2×2 mesh": {"eV": 8.48, "difference_eV": 0.17, "difference_%": 2.1}}, "structure": {"about": "In Å, with atoms counted from 0.", "cell": [[11.006, 0.0, 0.0], [-5.503, 9.531, 0.0], [0.0, 0.0, 25.0]], "symbols": ["N", "N", "N", "N", "N", "N", "N", "N", "N", "N", "N", "N", "Ga", "Ga", "Ga", "Ga", "Ga", "Ga", "Ga", "Ga", "Ga", "Ga", "Ga", "Ga", "N", "N", "N", "N", "N", "N", "N", "N", "N", "N", "N", "N", "Ga", "Ga", "Ga", "Ga", "Ga", "Ga", "Ga", "Ga", "Ga", "Ga", "Ga", "Ga", "N", "N", "N", "N", "N", "N", "N", "N", "N", "N", "N", "N", "Ga", "Ga", "Ga", "Ga", "Ga", "Ga", "Ga", "Ga", "Ga", "Ga", "Ga", "Ga", "N", "N", "N", "N", "N", "N", "N", "N", "N", "N", "N", "N", "Ga", "Ga", "Ga", "Ga", "Ga", "Ga", "Ga", "Ga", "Ga", "Ga", "Ga", "Ga", "H", "H", "H", "H", "H", "H", "H", "H", "H", "H", "H", "H", "H", "H", "H", "H", "H", "H"], "positions": [[-0.917, 4.766, 2.953], [-0.921, 7.943, 3.02], [-3.667, 9.528, 3.02], [1.836, 3.18, 3.02], [1.836, 6.351, 3.02], [4.586, 1.588, 2.953], [4.582, 4.766, 3.02], [4.586, 7.943, 2.953], [7.339, 0.003, 3.02], [7.339, 3.174, 3.02], [-3.667, 6.357, 3.02], [10.085, 1.588, 3.02], [-1.795, 6.286, 3.603], [3.708, 0.068, 3.603], [0.917, 1.588, 3.64], [0.839, 4.766, 3.603], [0.917, 7.943, 3.64], [3.708, 3.109, 3.603], [3.708, 6.422, 3.603], [3.708, 9.463, 3.603], [6.341, 1.588, 3.603], [6.42, 4.766, 3.64], [6.341, 7.943, 3.603], [-1.795, 3.245, 3.603], [-1.834, 6.354, 5.559], [3.668, 0.0, 5.559], [0.917, 1.588, 5.559], [0.917, 4.766, 5.559], [0.917, 7.943, 5.559], [3.668, 3.177, 5.559], [3.668, 6.354, 5.559], [9.171, 0.0, 5.559], [6.42, 1.588, 5.559], [6.42, 4.766, 5.559], [-4.586, 7.943, 5.559], [-1.834, 3.177, 5.559], [-0.917, 4.766, 6.197], [-0.917, 7.943, 6.197], [1.834, 0.0, 6.197], [1.834, 3.177, 6.197], [1.834, 6.354, 6.197], [4.586, 1.588, 6.197], [4.586, 4.766, 6.197], [4.586, 7.943, 6.197], [7.337, 0.0, 6.197], [7.337, 3.177, 6.197], [-3.668, 6.354, 6.197], [-0.917, 1.588, 6.197], [-0.917, 4.765, 8.175], [-0.907, 7.943, 8.143], [1.829, 0.008, 8.143], [1.829, 3.169, 8.143], [1.829, 6.363, 8.143], [4.585, 1.588, 8.175], [4.595, 4.766, 8.143], [4.585, 7.942, 8.175], [1.83, 9.523, 8.143], [7.332, 3.185, 8.143], [7.332, 6.346, 8.143], [-0.908, 1.588, 8.143], [-1.848, 6.378, 8.785], [-1.848, 9.507, 8.785], [0.917, 1.589, 8.848], [0.945, 4.766, 8.785], [0.917, 7.943, 8.848], [3.655, 3.201, 8.785], [3.655, 6.33, 8.785], [9.158, 0.024, 8.785], [6.447, 1.589, 8.785], [6.42, 4.766, 8.848], [-4.558, 7.943, 8.785], [9.157, 3.153, 8.785], [-1.848, 6.378, 10.754], [-1.848, 9.508, 10.755], [0.917, 1.589, 10.767], [0.945, 4.766, 10.754], [0.917, 7.943, 10.767], [3.655, 3.201, 10.754], [3.655, 6.331, 10.754], [9.158, 0.024, 10.754], [6.447, 1.589, 10.754], [6.42, 4.766, 10.767], [-4.558, 7.943, 10.754], [9.158, 3.154, 10.754], [-0.917, 4.766, 11.016], [-0.896, 7.943, 11.518], [1.824, 0.019, 11.518], [1.824, 3.159, 11.518], [1.824, 6.373, 11.518], [4.586, 1.589, 11.016], [4.607, 4.766, 11.518], [4.586, 7.943, 11.016], [1.824, 9.514, 11.518], [7.326, 3.196, 11.518], [7.327, 6.336, 11.518], [-0.896, 1.589, 11.518], [-0.904, 7.943, 2.0], [1.828, 0.011, 2.0], [1.828, 3.166, 2.0], [1.828, 6.365, 2.0], [4.598, 4.766, 2.0], [1.828, 9.52, 2.0], [7.331, 3.188, 2.0], [7.331, 6.343, 2.0], [-0.904, 1.588, 2.0], [-0.927, 7.943, 13.068], [-3.664, 9.523, 13.068], [1.84, 3.186, 13.068], [1.84, 6.346, 13.068], [4.576, 4.766, 13.068], [7.341, 0.01, 13.068], [7.342, 3.169, 13.068], [-3.664, 6.363, 13.068], [10.078, 1.59, 13.068]], "held_atoms": [0, 1, 2, 3, 4, 5, 6, 7, 8, 9, 10, 11, 12, 13, 14, 15, 16, 17, 18, 19, 20, 21, 22, 23, 24, 25, 26, 27, 28, 29, 30, 31, 32, 33, 34, 35, 36, 37, 38, 39, 40, 41, 42, 43, 44, 45, 46, 47, 96, 97, 98, 99, 100, 101, 102, 103, 104], "kicked_atoms": [72], "direction_of_the_kick": [0, 0, 1], "moves_of_over_0.2_Å_by_the_end_of_the_trial_at_11.93_eV": {"N 72": [0.9, -1.55, 4.51], "Ga 84": [-0.16, 0.28, 0.55], "Ga 85": [0.17, 0.24, 0.31], "Ga 94": [-0.29, -0.02, 0.31], "H 105": [0.36, -0.07, 0.31], "H 112": [-0.12, -0.34, 0.31]}}, "run_times": ["r²SCAN relaxation in VASP (114 atoms): 843 s on 32 vCPUs (AMD EPYC).", "single point in VASP (r²SCAN), 5 runs (113 to 114 atoms): 112 to 809 s each on 32 vCPUs (AMD EPYC, Intel Xeon).", "single points of a free atom or molecule in VASP, in several spin states (r²SCAN) (1 atoms): 18 s on 16 vCPUs (AMD EPYC).", "a leg of a r²SCAN trajectory in VASP, 6 runs (114 atoms): 940 to 4,588 s each on 32 vCPUs (AMD EPYC, Intel Xeon).", "single points in VASP (r²SCAN, r²SCAN+rVV10, PBEsol, RPBE), 2 runs (113 to 114 atoms): 263 to 528 s each on 32 vCPUs (AMD EPYC, Intel Xeon).", "single points of a free atom or molecule in VASP, in several spin states (r²SCAN, r²SCAN+rVV10, PBEsol, RPBE) (1 atoms): 28 s on 16 vCPUs (AMD EPYC).", "r²SCAN single point in VASP, with Bader's charges by critic2 (114 atoms): 136 s on 32 vCPUs (Intel Xeon).", "single points in VASP (r²SCAN, HSE06), 2 runs (113 to 114 atoms): 843 to 1,548 s each on 32 vCPUs (AMD EPYC, Intel Xeon).", "single points of a free atom or molecule in VASP, in several spin states (r²SCAN, HSE06) (1 atoms): 52 s on 16 vCPUs (AMD EPYC)."]}